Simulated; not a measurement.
{"film": "RhSi", "face": "MnP-type RhSi(011)", "precursor": "RhCp(CO)2", "co_reactants": ["SiH4", "H2"], "abbreviations": {"CpH": "cyclopentadiene, C5H6", "Cp": "cyclopentadienyl, C5H5"}, "about": "A calculated cycle of thermal atomic layer deposition (ALD), in growth on one face of the film itself, so it says nothing of nucleation on another material. Its values are calculated, and use a measurement only where they say so. The precursor and the process may never have been tried, and volatility wasn't calculated. * marks an adsorbed species, (g) a gas and (s) a solid. Formulas show which atoms are joined, and no multiple bonds.", "caveat": "In rev-vdW-DF2's tests of this slab with Cl, CO and an adatom, a finer k-mesh than the energies' moved an energy of adsorption by up to 0.02 eV (1.2%), and more held layers by 0.05 eV (3.8%), where the percentages are of those energies' mean size. The film is taken to be this form of the crystal, though it may grow in another, or be amorphous.", "series": ["Thermal ALD on MnP-type RhSi(011) with SiH4 and then H2, in which the metal's precursor changes", "Thermal ALD on MnP-type RhSi(011) from RhCp(CO)2, in which the co-reactant changes", "Thermal ALD from RhCp(CO)2 and SiH4 and then H2, in which the film or its face changes"], "conditions": "RhCp(CO)2 at 10 Pa for 2 s, then SiH4 at 100 Pa for 10 s, then H2 at 100 Pa for 10 s, each followed by 5 s in vacuum.", "method": {"slab": "The slab was cut from the crystal at rev-vdW-DF2's lattice (a = 5.570, b = 3.107, c = 6.393 Å), and is 7.0 Å thick, with its lowest 50% of atoms held and Si outermost. In rev-vdW-DF2 it had the lowest surface energy of 38 endings of 9 low-index faces that aren't polar, each in its smallest cell, at chemical potentials midway between those of the film's equilibria with its two neighbouring solids.", "dft": "Plane-wave PAW DFT in our DFT code. Each adsorbed fragment and each step was calculated alone on a slab about 11 to 14 Å wide. Learned potentials proposed poses and paths, and rev-vdW-DF2 gave the structures and the adsorbates' harmonic vibrations. r²SCAN+rVV10, optB88-vdW and RPBE are single points on those. optB88-vdW is close kin to rev-vdW-DF2, so their agreement shows little. RPBE has no dispersion, and can leave a molecule unbound on those structures, which acts as a false barrier to its landing, so its kinetics means little for bulky precursors.", "network": "The steps were listed by rule: the loss of each ligand, the scissions of small fragments, chosen transfers of H and of ligands, and the ways to volatile products. A step outside that list may be faster. A metal complex or silane that any of our cycles doses is taken only in the pose in which it lands, even where a step makes it on the face. Some have a form that is lower by 0.2 to about 2 eV, so such a step can be far too slow. A larger ligand breaks down only by the one or two routes that a rough search with the learned potential PET-MAD found easiest, and takes H in one order. That choice matters: for one Ru precursor, adding other cycles' carbon fragments cut the growth 7 to 600 times, and the precursor's own deposition thousands of times.", "rates": "Harmonic transition-state theory, on the adsorbates' own modes less a saddle's lowest, with those under 50 cm⁻¹ raised to that, and ideal gases with their full entropy. There's no tunnelling, and equivalent paths count once. Diffusion and a molecule's landing in its adsorbed state are assumed to have no barrier. An atom joins or leaves a solid, with no barrier, as a bare adatom. On a flat face a lone one usually lies well above the solid, so the last ligand may leave more easily at a real step or island. A metal atom can also do so with one of the face's O, as at a kink, and in a further run with one halogen. Either can give etching, which may or may not be real. Where DFT's layers of a compound film's own elements, or of Al or Zn, gather into islands, atoms also pass straight between those and the solids, which can speed etching as well as growth, though a step's values are a lone adatom's. Other atoms first have to leave theirs.", "simulation": "Our own mean-field rate equations, with 15 sites a nm² and nothing fitted to measurements, ran from the clean face for up to 100 cycles. Residues can go on building up for thousands, so even a growth that isn't marked as still changing may later fall, or stop. By-products never return, one with a metal, Si or B but no C or H leaves no faster than its vapour pressure in that functional allows (where it isn't also a reactant, and the calculated solids and 100 Pa of O2 can make it up; RPBE's is often many powers of ten above the others', and can give false etching), and the face keeps its structure. In a cycle, residues stay on top and block the face, and a solid that their chemical potentials favour is only noted. The precursor was also run by itself, on the steps that all its cycles on this face share, and once more with its metal's carbides, nitrides, oxides and phosphides free to grow and one atomic layer of the film within reach. Any carbon of its own can also become graphite, with no barrier, in a third such run, and in no other. In those three its own O, and its N except on a nitride, are crowded as its other fragments are. No other solid has a surface of its own, so the model can miss the growth of an oxide that ends a real window. The cycles ended sooner only where they repeated exactly, or were very slow to integrate. Any others are marked as still changing if their deposit varied by over 5% plus 0.005 atoms a nm² in the last 30, unless they swing. A swing's mean can depend on the time steps. The metal and each calculated compound of the film's two elements can grow, with no barrier to nucleation or to mixing, though a bare metal atom reaches a compound only through its pure solid, and one atomic layer of the earlier film can react in each cycle, or in the whole of a reactant's run by itself. Many windows rest on that depth. Si or B that nothing takes up stays adsorbed, so its dose limits itself by assumption. Bare foreign adatoms that are under 1e-20 a site name no solid, unless the face also holds islands of them, or bare carbon chains.", "crowding": "A fragment's binding weakens as in DFT's layers of it, or of one with the same two or more atoms other than H, and steeply beyond the densest, which a small cell can make too sharp for a large ligand. Any other, and NH3, is raised by the layer's spreading pressure times its van der Waals footprint, and if it's volatile by at most its binding. Any attraction in DFT's layers is left out, unless single atoms gather into islands. A gas with a calculated vapour pressure counts as volatile above 1e-4 Pa, a sharp switch that can itself start or stop the growth. Only this cycle's own layers lend their curves, so another cycle on this face may crowd the same fragment differently. A molecule that may lie on top of the layer takes almost no room, so one that evaporates slowly can pile up past a layer. A metal complex's saddle is raised as its reactants are, and any other by the mean of its two sides. There are no hydrogen bonds between unlike species, so NH3 and H2O are hindered too much. In 5678 of our rev-vdW-DF2 calculations of a fragment or a saddle in a layer of another, made after this rule was chosen, the mean rise was 0.52 eV, and 0.80 eV by this rule, whose mean error was 0.50 eV (77% of the rises' mean size). 40% of those layers were of O, CO, Cl or F, and 75% on pure metals. A full layer can jam, since a step's products need their whole size in it, which can give a false lack of growth. Growth can be very sensitive to those sizes: making one residue 7% smaller cut one cycle's a hundredfold, and giving fragments that differ only in H their own sizes, in place of one, moved some onsets by over 200 K, in several functionals alike. The model also assumes that H crowds only H, that bare metal atoms crowd only each other, that a co-reactant's own O, N, halogen, Si, B, Al or Zn species crowd only each other (but for O beside a halide or oxide precursor), and that all the rest crowd each other. In DFT's layers those groups do crowd each other. The assumption stands in for a real layer's defects and for reactions on top of it, so the groups' amounts can add up to more than a real face holds. One further run has a single group. Where a layer was calculated in two cells, and its lone fragment binds more strongly in the wider one than in the narrower, that gain is left out, as is any smaller repulsion."}, "checks_against_measurements": ["This model missed our pass mark against published processes (70% of each outcome right, and temperatures within 50 K, better than guessing their median and 75% in order). So did an earlier version, whose cases guided its changes. It ran at its own doses, on flat faces, and is fitted to no case, but wasn't built blind to any. Growth counted, self-limited or not, at any temperature that the paper tried, unless one foreign solid stayed favoured. The figures are rev-vdW-DF2's. Its new cases are too few for a pass. Of 6 processes that grew the metal, it grew it in 3, but all of those are just old cases with one more dose. In 6 that grew an oxide or a nitride, it grew no metal, but nothing else either. For 7 precursors, its temperatures of decomposition were a mean 219 K from the published ones (42% of the absolute temperature; +162 K with its sign), or 120 K (23%; +40 K) if their carbon can become graphite, against 85 K for guessing their median. Many of the published ones are only upper bounds, and one is disputed. On the old cases, which are no test of the changes, it grew the metal in 19 of the 24 that did (RPBE in 4, and rev-vdW-DF2 in 2 if every adsorbate crowds every other), and wrongly in 3 of the 11 that didn't. It was off by 78 K (16%; +58 K) in 18 lowest reported temperatures of growth, against 47 K for guessing, and by 267 K (50%; +255 K) in 8 of decomposition, or 126 K (24%; +37 K) with graphite, against 86 K. Temperatures outside 50 to 650 °C count as those ends, and without graphite 9 of the 15 precursors didn't decompose below 650 °C. Most of the processes that grew the metal burn the ligands of Ru, Rh or Ir, and none confirms the model's growth from a chloride, or of a silicide or an aluminide.", "Against the tabulated enthalpies of 26 whole reactions of 12 precursors (halides, carbonyls and RuO₄), for each molecule of precursor, the mean absolute error was 1.57 eV (47% of the mean size) in rev-vdW-DF2, 1.59 (47%) in r²SCAN+rVV10, 1.94 (57%) in optB88-vdW and 1.76 (52%) in RPBE. Every one was too far uphill in every method, so the methods' spread doesn't show this error. VASP repeated three of them in all but RPBE, and was a further 0.05 to 0.36 eV uphill (2% to 13% of the error). In rev-vdW-DF2, 93 differences between them of over 0.3 eV (5.1 on average) were 15% off, and 95% had the right sign. So rev-vdW-DF2 missed our pass mark (0.5 eV and 15%). For 3 that burn two precursors' ligands, the mean absolute error was 5.53 eV (8.9% of the mean size) in rev-vdW-DF2, 4.46 (7.1%) in r²SCAN+rVV10, 5.67 (9.1%) in optB88-vdW and 4.88 (7.8%) in RPBE. So rev-vdW-DF2 missed our pass mark (the same).", "Against 15 barriers of small molecules on Ru, Rh, Ir and NiAl, derived from measurements (three are those of functionals that match molecular beams, one of them RPBE), the mean absolute error was 0.41 eV (46% of the mean size) in rev-vdW-DF2, 0.50 (55%) in r²SCAN+rVV10, 0.35 (39%) in optB88-vdW and 0.16 (18%) in RPBE. On average rev-vdW-DF2 put the 7 from the gas 0.56 eV (77%) too low, the 5 splittings on the surface 0.29 eV (31%) too low and the 3 recombinations 0.28 eV (22%) too high. In rev-vdW-DF2, 29 differences between them of over 0.2 eV (0.87 on average) were 58% off, and 86% had the right sign. So rev-vdW-DF2 missed our pass mark (0.2 eV and 25%, with differences under 50% off and 85% right in sign). RPBE met it. Trends between faces are barely tested. No measured case had a halogen, a precursor or a large ligand, or was on Mo or a silicide.", "Against 9 binding energies of H, O and small molecules on Ru, Rh and Ir, derived from measurements, the mean absolute error was 0.33 eV (29% of the mean size) in rev-vdW-DF2, 0.49 (43%) in r²SCAN+rVV10, 0.33 (29%) in optB88-vdW and 0.29 (25%) in RPBE. In rev-vdW-DF2, all of them were too strong. RPBE's error is mostly that of NH₃ and two alkanes, which it binds too weakly or not at all. In rev-vdW-DF2, 7 differences between them of over 0.2 eV (0.61 on average) were 25% off, and 100% had the right sign. So rev-vdW-DF2 missed our pass mark (0.2 eV and 25%, with differences under 50% off and 85% right in sign). Trends between faces are barely tested. No measured case had a halogen, a precursor or a large ligand, or was on Mo or a compound."], "this_network": {"fragments": 63, "steps": {"with a saddle": 89, "with an estimated top": 3}, "layers": 16}, "how_steps_are_given": "Each functional's list is the reaction energy and the barrier (electronic, in eV), and log10 of the rate constant per second at 200, 300 and 400 °C. All are for the bare face, and count from reactants that lie apart, so crowding changes them. A rate is the constant times each reactant's coverage, and a landing's is for one site at its dose's pressure. The bonds and the prefactor are rev-vdW-DF2's, and the prefactor goes with the electronic barrier at 300 °C. The lists of fastest steps rank only scissions, chosen transfers and desorption, and not additions or most other reverse steps, which may be faster.", "cycle": {"simulation": "rev-vdW-DF2's at 350 °C", "outcome": "self-limited growth", "its last cycle's balance for each Rh atom, to two figures, without traces but with side reactions, which an endless supply of gas can make huge": "RhCp(CO)2(g) + 1.3 SiH4(g) → 0.33 Rh3Si4(s) + CpH(g) + 2 CO(g) + 2.2 H2(g)", "route": "One closed route along that cycle's net flows, for one unit of Rh3Si4. Others run beside it, so its net reaction needn't be the balance. On balance this route takes up no H2.", "net": {"reaction": "3 RhCp(CO)2(g) + 4 SiH4(g) → Rh3Si4(s) + 3 CpH(g) + 6 CO(g) + 13/2 H2(g)", "electronic energy, and free energy at 200, 300 and 400 °C with each gas at 1 bar, in eV": {"rev-vdW-DF2": [-1.6, -6.93, -7.96, -9.0], "r²SCAN+rVV10": [-1.5, -6.83, -7.86, -8.89], "optB88-vdW": [-1.23, -6.56, -7.59, -8.62], "RPBE": [-0.78, -6.11, -7.14, -8.18]}, "agreement": "The functionals agree on the sign at 300 °C, where they differ by up to 0.82 eV, or 11% of its mean size.", "by_other_methods": {"about": "Enthalpy at 298 K, partly from measurement. The gases and the solid's free atoms are in each method, in Gaussians, with rev-vdW-DF2's vibrations. The atoms condense by their elements' measured enthalpies of sublimation (CRC Handbook, 2000), and a compound forms from its elements in rev-vdW-DF2. It has no spin–orbit coupling, whose lowering of a heavy atom would put deposition further downhill. No rate or simulation uses it. Against the tabulated enthalpies of 12 reductions of gaseous halides and oxides by H₂, the mean absolute error was 0.46 eV (20% of the mean size) in ωB97M-V, 0.55 (23%) in ωB97M(2) and 0.35 (15%) in CCSD(T). So ωB97M-V missed our pass mark (0.5 eV and 15%). On the 26 reactions by which the slabs' methods were checked, the mean absolute error was 0.72 eV (21% of the mean size) in ωB97M-V, 0.85 (25%) in ωB97M(2) and 0.32 (9.4%) in CCSD(T). On the 3 that burn ligands, the mean absolute error was 1.68 eV (2.7% of the mean size) in ωB97M-V, 1.68 (2.7%) in ωB97M(2) and 0.32 (2.1%) in CCSD(T) (on the 1 that gave a value). No scored case had Rh or Ir.", "enthalpy_at_25_°C_eV": {"CCSD(T)": -3.83, "ωB97M-V": -4.69, "ωB97M(2)": -2.53}}}, "doses": [{"dose": "RhCp(CO)2", "sum": "3 RhCp(CO)2(g) + 3 Si* → 3 RhSi(s) + 3/2 CpH(g) + 3/2 cyclo[CCHCHCHCH]* + 6 CO(g)", "steps": [{"step": "RhCp(CO)2(g) → RhCp(CO)2*", "times": "3", "rev-vdW-DF2": [-1.97, 0.0, 3.7, 3.7, 3.7], "r²SCAN+rVV10": [-2.22, 0.0, 3.7, 3.7, 3.7], "optB88-vdW": [-2.02, 0.0, 3.7, 3.7, 3.7], "RPBE": [-0.45, 0.0, 2.6, 2.0, 1.5]}, {"step": "RhCp(CO)2* → RhCp(CO)* + CO*", "times": "3", "rev-vdW-DF2": [-0.68, 0.45, 8.7, 9.5, 10.1], "r²SCAN+rVV10": [-0.69, 0.48, 8.4, 9.3, 9.9], "optB88-vdW": [-0.59, 0.43, 9.0, 9.7, 10.2], "RPBE": [-0.66, 0.48, 8.4, 9.2, 9.8], "bonds_at_the_saddle": "Rh–C 2.80 Å", "log10_prefactor": 13.5}, {"step": "RhCp(CO)* → Rh(Cp)* + CO*", "times": "3", "rev-vdW-DF2": [-0.11, 0.05, 12.2, 12.3, 12.3], "r²SCAN+rVV10": [-0.08, 0.04, 12.3, 12.3, 12.4], "optB88-vdW": [-0.12, 0.03, 12.4, 12.4, 12.5], "RPBE": [-0.27, 0.0, 12.8, 12.7, 12.7], "bonds_at_the_saddle": "Rh–C 2.44 Å", "log10_prefactor": 12.7}, {"step": "Rh(Cp)* → Rh(cyclo[CCHCHCHCH])* + H*", "times": "3", "rev-vdW-DF2": [0.37, 1.66, -4.0, -1.1, 0.9], "r²SCAN+rVV10": [0.38, 1.82, -5.6, -2.5, -0.3], "optB88-vdW": [0.35, 1.7, -4.4, -1.5, 0.6], "RPBE": [0.83, 2.05, -8.1, -4.5, -2.0], "bonds_at_the_saddle": "C–H 1.75 Å", "log10_prefactor": 13.5}, {"step": "Rh(cyclo[CCHCHCHCH])* → Rh* + cyclo[CCHCHCHCH]*", "times": "3", "rev-vdW-DF2": [1.17, 1.65, -3.7, -0.7, 1.4], "r²SCAN+rVV10": [1.27, 1.78, -5.1, -1.9, 0.4], "optB88-vdW": [1.08, 1.58, -3.0, -0.2, 1.9], "RPBE": [1.17, 1.59, -3.1, -0.2, 1.8], "bonds_at_the_saddle": "Rh–C 2.51 Å", "log10_prefactor": 13.8}, {"step": "cyclo[CCHCHCHCH]* + H* → (Cp)*", "times": "3/2", "rev-vdW-DF2": [-0.29, 0.89, 4.0, 5.6, 6.7], "r²SCAN+rVV10": [-0.2, 1.11, 1.7, 3.7, 5.1], "optB88-vdW": [-0.28, 0.99, 3.0, 4.8, 6.0], "RPBE": [-0.39, 1.0, 2.9, 4.7, 5.9], "bonds_at_the_saddle": "C–H 1.78 Å", "log10_prefactor": 13.5}, {"step": "(Cp)* + H* → CpH*", "times": "3/2", "rev-vdW-DF2": [-0.48, 0.59, 6.4, 7.4, 8.1], "r²SCAN+rVV10": [-0.51, 0.64, 6.0, 7.0, 7.8], "optB88-vdW": [-0.42, 0.74, 4.9, 6.1, 7.0], "RPBE": [-0.36, 0.81, 4.1, 5.5, 6.4], "bonds_at_the_saddle": "C–H 1.64 Å", "log10_prefactor": 12.6}, {"step": "CpH* → CpH(g)", "times": "3/2", "rev-vdW-DF2": [1.77, 1.77, 0.4, 3.5, 5.7], "r²SCAN+rVV10": [2.01, 2.01, -2.1, 1.4, 3.9], "optB88-vdW": [1.75, 1.75, 0.6, 3.7, 5.8], "RPBE": [0.64, 0.64, 12.4, 13.1, 13.1], "log10_prefactor": 19.1}, {"step": "CO* → CO(g)", "times": "6", "rev-vdW-DF2": [1.28, 1.28, 3.1, 5.3, 6.8], "r²SCAN+rVV10": [1.32, 1.32, 2.7, 5.0, 6.5], "optB88-vdW": [1.23, 1.23, 3.6, 5.7, 7.2], "RPBE": [0.81, 0.81, 8.1, 9.4, 10.4], "log10_prefactor": 16.6}, {"step": "Rh* → Rh(s)", "times": "3", "reaction_energy_eV": {"rev-vdW-DF2": -0.7, "r²SCAN+rVV10": -0.77, "optB88-vdW": -0.65, "RPBE": -0.54}}, {"step": "3/4 Rh(s) + Si* → 1/4 Rh3Si4(s)", "times": "4", "reaction_energy_eV": {"rev-vdW-DF2": -0.84, "r²SCAN+rVV10": -1.01, "optB88-vdW": -0.78, "RPBE": -0.84}}, {"step": "Rh3Si4(s) → 3 RhSi(s) + Si*", "reaction_energy_eV": {"rev-vdW-DF2": -0.31, "r²SCAN+rVV10": -0.2, "optB88-vdW": -0.33, "RPBE": -0.3}}]}, {"dose": "SiH4", "sum": "3 RhSi(s) + 3/2 cyclo[CCHCHCHCH]* + 4 SiH4(g) → Rh3Si4(s) + 3/2 CpH(g) + 13/2 H2(g) + 3 Si*", "steps": [{"step": "SiH4(g) → SiH4*", "times": "4", "rev-vdW-DF2": [-0.42, 0.0, 5.2, 5.1, 5.1], "r²SCAN+rVV10": [-0.51, 0.0, 5.2, 5.1, 5.1], "optB88-vdW": [-0.37, 0.0, 5.2, 5.1, 5.1], "RPBE": [0.14, 0.14, 1.1, 1.6, 1.9]}, {"step": "SiH4* → SiH3* + H*", "times": "4", "rev-vdW-DF2": [-1.01, 0.09, 12.1, 12.3, 12.4], "r²SCAN+rVV10": [-1.13, 0.12, 11.8, 12.0, 12.2], "optB88-vdW": [-0.97, 0.05, 12.5, 12.6, 12.7], "RPBE": [-0.95, 0.05, 12.5, 12.6, 12.7], "bonds_at_the_saddle": "Si–H 1.60 Å", "log10_prefactor": 13.1}, {"step": "SiH3* → SiH2* + H*", "times": "4", "rev-vdW-DF2": [-0.09, 0.2, 11.1, 11.4, 11.6], "r²SCAN+rVV10": [-0.11, 0.19, 11.1, 11.4, 11.7], "optB88-vdW": [-0.14, 0.19, 11.1, 11.4, 11.7], "RPBE": [-0.1, 0.2, 11.0, 11.4, 11.6], "bonds_at_the_saddle": "Si–H 1.99 Å", "log10_prefactor": 13.1}, {"step": "SiH2* → SiH* + H*", "times": "4", "rev-vdW-DF2": [0.03, 0.46, 8.1, 8.9, 9.5], "r²SCAN+rVV10": [0.0, 0.49, 7.8, 8.7, 9.3], "optB88-vdW": [0.04, 0.52, 7.4, 8.3, 9.0], "RPBE": [-0.13, 0.36, 9.2, 9.8, 10.2], "bonds_at_the_saddle": "Si–H 1.71 Å", "log10_prefactor": 12.9}, {"step": "SiH* → Si* + H*", "times": "4", "rev-vdW-DF2": [-0.23, 0.35, 9.7, 10.3, 10.7], "r²SCAN+rVV10": [-0.21, 0.38, 9.4, 10.1, 10.5], "optB88-vdW": [-0.28, 0.38, 9.4, 10.1, 10.5], "RPBE": [-0.21, 0.4, 9.1, 9.8, 10.3], "bonds_at_the_saddle": "Si–H 1.58 Å", "log10_prefactor": 13.4}, {"step": "cyclo[CCHCHCHCH]* + H* → (Cp)*", "times": "3/2", "values": "as above"}, {"step": "(Cp)* + H* → CpH*", "times": "3/2", "values": "as above"}, {"step": "CpH* → CpH(g)", "times": "3/2", "values": "as above"}, {"step": "3 RhSi(s) + Si* → Rh3Si4(s)", "reaction_energy_eV": {"rev-vdW-DF2": 0.31, "r²SCAN+rVV10": 0.2, "optB88-vdW": 0.33, "RPBE": 0.3}}, {"step": "2 H* → H2*", "times": "13/2", "note": "Its top is the highest of several saddles.", "rev-vdW-DF2": [0.52, 0.73, 6.4, 7.7, 8.5], "r²SCAN+rVV10": [0.69, 0.84, 5.3, 6.7, 7.7], "optB88-vdW": [0.55, 0.88, 4.9, 6.4, 7.5], "RPBE": [0.46, 0.84, 5.3, 6.7, 7.7], "bonds_at_the_saddle": "H–H 1.30 Å", "log10_prefactor": 14.1}, {"step": "H2* → H2(g)", "times": "13/2", "rev-vdW-DF2": [0.05, 0.05, 11.7, 11.7, 11.6], "r²SCAN+rVV10": [0.05, 0.05, 11.7, 11.7, 11.6], "optB88-vdW": [0.07, 0.07, 11.6, 11.5, 11.5], "RPBE": [-0.01, 0.0, 12.4, 12.3, 12.1], "log10_prefactor": 12.2}]}]}, "competing_reactions": {"fastest_steps_of_each_reactant_and_ligand": {"RhCp(CO)2*": [{"step": "RhCp(CO)2* → RhCp(CO)* + CO*", "values": "as above"}, {"step": "RhCp(CO)2* → Rh(CO)2* + (Cp)*", "rev-vdW-DF2": [-0.95, 8.8, 9.3, 9.7], "r²SCAN+rVV10": [-0.96, 0.35, 8.7, 9.3, 9.7], "optB88-vdW": [-0.94, 0.35, 8.7, 9.3, 9.7], "RPBE": [-0.89, 0.56, 6.4, 7.4, 8.1], "bonds_at_the_saddle": "Rh–C 2.15 Å", "log10_prefactor": 12.3}, {"step": "RhCp(CO)2* + H* → Rh(CO)2* + CpH*", "note": "Its top isn't a converged saddle, but is held where a learned potential's was.", "rev-vdW-DF2": [-1.43, 2.3, 4.1, 5.3], "r²SCAN+rVV10": [-1.47, 1.06, 1.6, 3.4, 4.8], "optB88-vdW": [-1.36, 1.13, 0.7, 2.8, 4.2], "RPBE": [-1.25, 1.33, -1.3, 1.1, 2.8], "log10_prefactor": 12.7}, {"step": "RhCp(CO)2* → RhCp(CO)2(g)", "rev-vdW-DF2": [1.97, 1.97, -2.0, 1.5, 3.9], "r²SCAN+rVV10": [2.22, 2.22, -4.7, -0.7, 2.1], "optB88-vdW": [2.02, 2.02, -2.5, 1.1, 3.6], "RPBE": [0.45, 0.45, 13.0, 13.1, 13.1], "log10_prefactor": 18.8}], "SiH4*": [{"step": "SiH4* → SiH3* + H*", "values": "as above"}, {"step": "SiH4* → SiH4(g)", "rev-vdW-DF2": [0.42, 0.42, 11.1, 11.7, 12.1], "r²SCAN+rVV10": [0.51, 0.51, 10.1, 10.9, 11.5], "optB88-vdW": [0.37, 0.37, 11.6, 12.2, 12.5], "RPBE": [-0.14, 0.0, 13.0, 13.1, 13.1], "log10_prefactor": 15.4}], "H2*": [{"step": "H2* → H2(g)", "values": "as above"}, {"step": "H2* → 2 H*", "note": "Its top is the highest of several saddles.", "rev-vdW-DF2": [-0.52, 0.21, 8.6, 8.8, 9.0], "r²SCAN+rVV10": [-0.69, 0.15, 9.3, 9.4, 9.5], "optB88-vdW": [-0.55, 0.32, 7.4, 7.8, 8.1], "RPBE": [-0.46, 0.39, 6.7, 7.3, 7.7], "bonds_at_the_saddle": "H–H 1.30 Å", "log10_prefactor": 10.7}], "(Cp)*": [{"step": "(Cp)* → cyclo[CCHCHCHCH]* + H*", "rev-vdW-DF2": [0.29, 1.19, 1.5, 3.4, 4.8], "r²SCAN+rVV10": [0.2, 1.31, 0.2, 2.4, 3.9], "optB88-vdW": [0.28, 1.27, 0.6, 2.8, 4.3], "RPBE": [0.39, 1.39, -0.6, 1.7, 3.4], "bonds_at_the_saddle": "C–H 1.78 Å", "log10_prefactor": 13.9}, {"step": "(Cp)* → CHCHCHCHCH*", "rev-vdW-DF2": [0.46, 1.84, -6.0, -2.7, -0.4], "r²SCAN+rVV10": [0.33, 1.9, -6.7, -3.3, -0.9], "optB88-vdW": [0.52, 1.81, -5.7, -2.5, -0.2], "RPBE": [0.79, 1.83, -5.9, -2.6, -0.4], "bonds_at_the_saddle": "C–C 2.73 Å", "log10_prefactor": 13.4}], "CO*": [{"step": "CO* → CO(g)", "values": "as above"}, {"step": "CO* → C* + O*", "rev-vdW-DF2": [1.58, 2.48, -13.8, -9.2, -6.0], "r²SCAN+rVV10": [1.52, 2.57, -14.7, -10.0, -6.7], "optB88-vdW": [1.5, 2.41, -13.0, -8.6, -5.5], "RPBE": [1.65, 2.48, -13.8, -9.2, -6.0], "bonds_at_the_saddle": "C–O 2.26 Å", "log10_prefactor": 12.6}]}, "the_precursor_alone": {"about": "One dose and purge of the precursor on the clean face at 400 °C, in rev-vdW-DF2's simulation.", "gases_given_off_less_taken_up_per_nm2": {"CO(g)": 14, "RhCp(CO)2(g)": -7.1, "CpH(g)": 2.8, "H2(g)": 0.78, "C2H2(g)": 0.0075}, "left_on_each_nm2": {"cyclo[CCHCHCHCH]*": 4.0}, "one_of_its_routes": "RhSi(s) + RhCp(CO)2(g) → Rh2Si(s) + 1/2 CpH(g) + 1/2 cyclo[CCHCHCHCH]* + 2 CO(g)", "steps": [{"step": "RhCp(CO)2(g) → RhCp(CO)2*", "values": "as above"}, {"step": "RhCp(CO)2* → RhCp(CO)* + CO*", "values": "as above"}, {"step": "RhCp(CO)* → Rh(Cp)* + CO*", "values": "as above"}, {"step": "Rh(Cp)* → Rh(cyclo[CCHCHCHCH])* + H*", "values": "as above"}, {"step": "Rh(cyclo[CCHCHCHCH])* → Rh* + cyclo[CCHCHCHCH]*", "values": "as above"}, {"step": "cyclo[CCHCHCHCH]* + H* → (Cp)*", "times": "1/2", "values": "as above"}, {"step": "(Cp)* + H* → CpH*", "times": "1/2", "values": "as above"}, {"step": "CpH* → CpH(g)", "times": "1/2", "values": "as above"}, {"step": "CO* → CO(g)", "times": "2", "values": "as above"}, {"step": "Rh* → Rh(s)", "values": "as above"}, {"step": "2 RhSi(s) → Rh2Si(s) + Si*", "times": "1/2", "reaction_energy_eV": {"rev-vdW-DF2": 0.71, "r²SCAN+rVV10": 0.86, "optB88-vdW": 0.68, "RPBE": 0.69}}, {"step": "3/4 Rh(s) + Si* → 1/4 Rh3Si4(s)", "times": "4/3", "values": "as above"}, {"step": "2/5 Rh3Si4(s) → 3/5 Rh2Si(s) + Si*", "times": "5/6", "reaction_energy_eV": {"rev-vdW-DF2": 0.3, "r²SCAN+rVV10": 0.43, "optB88-vdW": 0.28, "RPBE": 0.3}}]}, "by_thermodynamics": {"about": "Each reactant's most favourable overall reaction by itself or with the film, whatever its rate, among the calculated solids and this network's gases, by rev-vdW-DF2's free energy at 300 °C.", "RhCp(CO)2": {"reaction": "4 RhSi(s) + RhCp(CO)2(g) → Rh5Si3(s) + SiO2(s) + 23/4 C(s) + 5/4 CH4(g)", "electronic energy, and free energy at 200, 300 and 400 °C with each gas at 1 bar, in eV": {"rev-vdW-DF2": [-7.81, -7.38, -7.29, -7.2], "r²SCAN+rVV10": [-8.4, -7.97, -7.89, -7.79], "optB88-vdW": [-8.09, -7.65, -7.57, -7.48], "RPBE": [-5.85, -5.41, -5.33, -5.24]}, "agreement": "The functionals agree on the sign at 300 °C, where they differ by up to 2.56 eV, or 36% of its mean size."}, "SiH4": {"reaction": "3 RhSi(s) + SiH4(g) → Rh3Si4(s) + 2 H2(g)", "electronic energy, and free energy at 200, 300 and 400 °C with each gas at 1 bar, in eV": {"rev-vdW-DF2": [-0.26, -0.77, -0.87, -0.97], "r²SCAN+rVV10": [-0.26, -0.77, -0.87, -0.97], "optB88-vdW": [-0.15, -0.66, -0.75, -0.85], "RPBE": [-0.06, -0.58, -0.67, -0.77]}, "agreement": "The functionals agree on the sign at 300 °C, where they differ by up to 0.20 eV, or 25% of its mean size."}, "H2": "none"}, "decomposition_in_the_gas": {"method": "Single points in Gaussian bases in our DFT code, on PBE0-D3(BJ) structures, for the single steps that a search with the learned potential OrbMol-v2 found likeliest. Saddles have transition-state theory's rates, and bonds that break without one a ceiling, from rejoining at every collision. The rates are for 10 Pa of the vapour in 100 Pa of N2, and are forward ones alone, so less is lost where the products rejoin. Surfaces, chains and routes of several steps aren't counted, and can be far faster. Against 5 measured rates of silanes' and aluminium alkyls' eliminations at high pressure, the rates were off by a mean factor of 18.1 in ωB97M-V, 19.8 in PBE0-D3(BJ) and 86.0 in r²SCAN-D4. As free-energy barriers, in ωB97M-V, 8 differences between them of over 0.2 eV (0.68 on average) were 29% off, and 100% had the right sign. So ωB97M-V missed our pass mark (tenfold, with differences under 50% off and 85% right in sign). No transition metal's rate was checked, nor the slowing at low pressure. These rates aren't in the simulation.", "RhCp(CO)2": {"fastest_at_400_°C": "RhCp(CO)2 → RhCp(CO) + CO", "log10 of a ceiling on the calculated channels' forward rate per second at 200, 300 and 400 °C": {"ωB97M-V": [-5.1, -1.1, 1.8], "PBE0-D3(BJ)": [-8.3, -3.7, -0.5], "r²SCAN-D4": [-9.8, -5.0, -1.6], "ωB97M(2)": [-7.9, -3.4, -0.2], "CCSD(T)": [-7.0, -2.6, 0.5]}}, "SiH4": {"fastest_at_400_°C": "SiH4 → SiH2 + H2", "doubts": ["This molecule is one of the check's. At 837 °C and high pressure, ωB97M-V's rate for single molecules is 7.4 times too slow."], "log10 of the calculated channels' forward rate per second at 200, 300 and 400 °C": {"ωB97M-V": [-13.9, -9.4, -6.3], "PBE0-D3(BJ)": [-14.8, -10.2, -6.9], "r²SCAN-D4": [-15.2, -10.5, -7.2], "ωB97M(2)": [-14.9, -10.2, -7.0], "CCSD(T)": [-14.4, -9.8, -6.7]}}, "H2": {"fastest_at_400_°C": "H2 → 2 H", "log10 of a ceiling on the calculated channels' forward rate per second at 200, 300 and 400 °C": {"ωB97M-V": [-39.8, -31.6, -25.8], "PBE0-D3(BJ)": [-38.0, -30.1, -24.5], "r²SCAN-D4": [-39.4, -31.3, -25.6], "ωB97M(2)": [-39.8, -31.6, -25.8], "CCSD(T)": [-40.2, -31.9, -26.1]}}}}, "simulated_growth": {"about": "Simulated every 25 °C. Growth is the metal's atoms a nm² in the last cycle, and counts from 0.15. It's unlimited, as in chemical vapour deposition, if it's over 30 or if a dose of the precursor by itself still deposits over a quarter as much after 200 to 1,900 s of it, on the shared steps, which lack any traps or routes that this cycle's add. That deposit may then still be changing, by tenfold or more. What one reactant deposits otherwise is named at about that share, and etching is a net loss of the metal. Such rates assume an endless supply of gas. Self-limited growth needn't be saturated, since the cycle may clear the residues that stop a reactant by itself. A window is where growth is self-limited, the metal's share of the deposit is within 9 at.% of the film's, the precursor doesn't go on depositing with its residues, and no foreign solid is named. One is named only if it's favoured at the end of every dose (in unlimited growth, of the precursor's), among the elements and the incomplete set of compounds, nearly all binary, that were calculated. The face also has to hold over one atom a nm² of each of its foreign elements, even if only in whole ligands, so a solid may be favoured within a window too. Of several, the one that gains most for each of its atoms is named, though another may be more stable. Wherever growth passed those tests as self-limited, up to five cycles were also run with the precursor's dose 100 times as long, and likewise with that of any co-reactant with Al or Zn. The precursor's part of a deposit is its metal, and that co-reactant's is all the rest. Unless that part was then under 4.5 atoms a nm², or under 7.5 times the usual growth, whole runs followed with the dose 10 and 100 times as long, and one that swings gives its mean. A rise from one length to the next is steep if each usual dose's length adds over 0.15 atoms a nm², and over a quarter of the usual growth. Growth doesn't count as self-limited where that part passes 45 atoms a nm² (80 for the precursor on a metal, with a co-reactant of Si or B, or with one of Al or Zn where the precursor alone deposits under 0.15) with or after a steep rise, even if it then levels off. Where the hundredfold dose gave under 45, but over 13.5 and over 22.5 times the usual growth, a dose 1,000 times as long was run too, which counts only if its own rise is steep. All those runs start from the clean face, which a longer dose can poison sooner, so a rise can be missed. The amounts are given up to 400 °C, and not for the further runs. All four functionals put every checked deposition from a halide, a carbonyl or RuO4 too far uphill, by about half of its enthalpy's mean size, so a lack of growth, or etching, may be false even where they agree.", "doubt": "At 275 and 325 to 650 °C in rev-vdW-DF2; 325 and 375 to 650 °C in r²SCAN+rVV10; 275 and 325 to 650 °C in optB88-vdW; 500 to 650 °C in RPBE the deposit's ratio of Si to Rh is over an eighth off 1, so some or all of it is another silicide or the metal, though it counts as RhSi. The precursor's carbon has no sink in the model's main runs, so any that stays shuts the face, and limits the growth by assumption. A lack of deposition by the precursor alone, or a window's upper end, is therefore no sign that it's stable. In the other limit, if its carbon can also become graphite with no barrier, which may be too easy, the precursor alone first goes on depositing at 625 °C in rev-vdW-DF2. Only bare C atoms and chains become graphite, so any other fragments can jam the face, and delay that by over 100 K. In rev-vdW-DF2 at 350 °C more of the metal goes into Rh3Si4 than into RhSi. It counts as the film because the whole deposit is within 9 at.% of its composition. Whether rev-vdW-DF2 has a window rests on which adsorbates are assumed to crowd each other.", "rev-vdW-DF2": {"outcomes": {"50 to 250 °C": "no growth of RhSi", "275 °C": "self-limited growth", "300 °C": "self-limited growth, with solid SiC favoured", "325 to 650 °C": "self-limited growth"}, "°C": [100, 150, 200, 250, 300, 350, 400], "Rh in a cycle": [0, 0, 0, 0.1, 2.6, 5.0, 8.8], "Si in a cycle": [0, 0, 0, 0.14, 3.4, 6.7, 12], "Rh from the precursor alone, with no sink for its carbon": [0, 0.017, 0, 0.029, 0, 0, 0], "Rh from the precursor alone, if its residues can form solids, and its carbon graphite, with no barrier": [0, 0.017, 0, 0.029, 0, 0, 0], "atoms a nm² in a cycle with longer doses of RhCp(CO)2": {"275 °C": {"times as long": [1, 10, 100], "Rh": [0.72, 1.3, 6.2], "Si": [0.96, 1.8, 8.3]}}, "still_changing_in_the_last_cycle": "125 °C", "C left in broken ligands by its first dose": [11, 8.8, 0.46, 0.74, 6.2, 16, 22], "at_250_°C_where_the_cycles_give_no_growth": {"left_on_each_nm2": {"Si*": 15, "Rh(Cp)*": 2.8, "Rh(cyclo[CCHCHCHCH])*": 0.29}, "most_limiting_step": "Rh(cyclo[CCHCHCHCH])* → Rh* + cyclo[CCHCHCHCH]*, in the dose and purge of SiH4. Its barrier on the bare face is 1.65 eV. Made ten times faster both ways, it raises the growth a few cycles later from 0.1 to 0.32, the most of 19 tried that pile up no residue. Over the last 20 of 200 more cycles the mean growth is 0.32 with that haste, and 0.1 without. It makes a bare adatom, which real growth may not need."}}, "r²SCAN+rVV10": {"outcomes": {"50 to 300 °C": "no growth of RhSi", "325 °C": "self-limited growth", "350 °C": "self-limited growth, with solid SiC favoured", "375 to 650 °C": "self-limited growth"}, "°C": [100, 150, 200, 250, 300, 350, 400], "Rh in a cycle": [0, 0, 0, 0, 0.09, 2.3, 4.5], "Si in a cycle": [0, 0, 0, 0, 0.12, 3.1, 6.0], "Rh from the precursor alone, with no sink for its carbon": [0, 0, 0, 0, 0.028, 0, 0], "Rh from the precursor alone, if its residues can form solids, and its carbon graphite, with no barrier": [0, 0, 0, 0, 0.028, 0, 0], "atoms a nm² in a cycle with longer doses of RhCp(CO)2": {"325 °C": {"times as long": [1, 10, 100], "Rh": [0.66, 1.2, 5.7], "Si": [0.89, 1.6, 7.5]}}, "C left in broken ligands by its first dose": [4.9, 7.7, 6.3, 0.63, 0.64, 5.0, 16], "at_300_°C_where_the_cycles_give_no_growth": {"left_on_each_nm2": {"Si*": 15, "Rh(Cp)*": 3.0, "Rh(cyclo[CCHCHCHCH])*": 0.12}, "most_limiting_step": "Rh(Cp)* → Rh(cyclo[CCHCHCHCH])* + H*, in the dose and purge of SiH4. Its barrier on the bare face is 1.82 eV. Made ten times faster both ways, it raises the growth a few cycles later from 0.09 to 0.38, the most of 19 tried that pile up no residue. Over the last 20 of 200 more cycles the mean growth is 0.38 with that haste, and 0.09 without."}}, "optB88-vdW": {"outcomes": {"50 to 250 °C": "no growth of RhSi", "275 °C": "self-limited growth", "300 °C": "self-limited growth, with solid SiC favoured", "325 to 650 °C": "self-limited growth"}, "°C": [100, 150, 200, 250, 300, 350, 400], "Rh in a cycle": [0, 0, 0, 0.15, 2.2, 4.5, 8.3], "Si in a cycle": [0.0055, 0, 0, 0.19, 2.9, 5.9, 11], "Rh from the precursor alone, with no sink for its carbon": [0, 0, 0, 0.027, 0, 0, 0], "Rh from the precursor alone, if its residues can form solids, and its carbon graphite, with no barrier": [0, 0, 0, 0.027, 0, 0, 0], "C left in broken ligands by its first dose": [8.2, 1.4, 1.0, 1.0, 4.1, 14, 22], "at_250_°C_where_the_cycles_give_no_growth": {"left_on_each_nm2": {"Si*": 15, "Rh(Cp)*": 3.0, "Rh(cyclo[CCHCHCHCH])*": 0.095}, "most_limiting_step": "Rh(Cp)* → Rh(cyclo[CCHCHCHCH])* + H*, in the dose and purge of SiH4. Its barrier on the bare face is 1.70 eV. Made ten times faster both ways, it raises the growth a few cycles later from 0.15 to 0.52, the most of 18 tried that pile up no residue. Over the last 20 of 200 more cycles the mean growth is 0.52 with that haste, and 0.15 without."}}, "RPBE": {"outcomes": {"50 to 275 °C": "no growth of RhSi", "300 to 375 °C": "no growth of RhSi, with solid SiC favoured", "400 to 475 °C": "self-limited growth, with solid SiC favoured", "500 to 625 °C": "self-limited growth", "650 °C": "growth; the deposit rises steeply with a longer dose of RhCp(CO)2, to several layers"}, "°C": [100, 150, 200, 250, 300, 350, 400], "Rh in a cycle": [0, 0, 0, 0, 0, 0.022, 0.19], "Si in a cycle": [0, 0, 0, 0, 0, 0.029, 0.25], "Rh from the precursor alone, with no sink for its carbon": [0, 0, 0, 0, 0, 0.0065, 0.018], "Rh from the precursor alone, if its residues can form solids, and its carbon graphite, with no barrier": [0, 0, 0, 0, 0, 0.0065, 0.018], "still_changing_in_the_last_cycle": "50 °C", "C left in broken ligands by its first dose": [0, 0, 0.0094, 0.018, 0.024, 0.038, 0.16], "at_375_°C_where_the_cycles_give_no_growth": {"left_on_each_nm2": {"Si*": 14, "Rh(Cp)*": 0.59}, "most_limiting_step": "Rh(Cp)* → Rh(cyclo[CCHCHCHCH])* + H*, in the dose and purge of SiH4. Its barrier on the bare face is 2.05 eV. Made ten times faster both ways, it raises the growth a few cycles later from 0.065 to 0.31, the most of 17 tried that pile up no residue. Over the last 20 of 200 more cycles the mean growth is 0.3 with that haste, and 0.065 without."}}, "rev-vdW-DF2, if every adsorbate crowds every other": {"50 to 650 °C": "no growth of RhSi"}}, "one_simulated_cycle": {"about": "Cycle 5 of rev-vdW-DF2's simulation at 350 °C, on each nm². Only the largest amounts are given.", "doses": [{"dose": "RhCp(CO)2", "gases_given_off_less_taken_up": {"CO(g)": 10, "RhCp(CO)2(g)": -5.0, "CpH(g)": 2.0, "H2(g)": 0.53, "C2H2(g)": 0.011}, "left_after_its_purge": {"Si*": 12, "cyclo[CCHCHCHCH]*": 3.0}, "change_in_solids": {"RhSi(s)": 9.9, "Rh3Si4(s)": -1.6}}, {"dose": "SiH4", "gases_given_off_less_taken_up": {"H2(g)": 11, "SiH4(g)": -6.7, "CpH(g)": 2.7}, "left_after_its_purge": {"Si*": 15}, "change_in_solids": {"RhSi(s)": -9.9, "Rh3Si4(s)": 3.3}}, {"dose": "H2", "gases_given_off_less_taken_up": {"H2(g)": -0.36, "CH3CHCH2(g)": 0.014}, "left_after_its_purge": {"Si*": 15}, "change_in_solids": {}}]}, "simulated_window_up_to_400_°C": {"rev-vdW-DF2": "275 and 325 to 400 °C", "r²SCAN+rVV10": "325 and 375 to 400 °C", "optB88-vdW": "275 and 325 to 400 °C", "RPBE": "none", "agreement": "The functionals disagree on whether there is one.", "rev-vdW-DF2, if every adsorbate crowds every other": "none", "what the precursor's own deposition leaves of each window if its carbon can also become graphite with no barrier": {"rev-vdW-DF2": "275 and 325 to 400 °C", "r²SCAN+rVV10": "325 and 375 to 400 °C", "optB88-vdW": "275 and 325 to 400 °C"}, "caveat": "Within rev-vdW-DF2's window, a long dose of the precursor by itself favours solid C. It might go on decomposing on that solid, which the model can't show, so a real window may end far lower.", "solids_within_a_cycle": "At 350 °C rev-vdW-DF2 favours solid C after RhCp(CO)2, by 1.25 eV an atom; and SiC after SiH4, by 1.07 eV an atom. The model keeps such atoms on top, for another dose to remove, so a real film may be less pure, or that solid.", "self-limited growth, without the window's other conditions": {"rev-vdW-DF2": "275 to 400 °C", "r²SCAN+rVV10": "325 to 400 °C", "optB88-vdW": "275 to 400 °C", "RPBE": "400 °C"}}}